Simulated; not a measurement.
{"series": "Capture at the (-1/-2) level of H_i in crystalline InGaZnO₄, with Ga and Zn ordered in rows, alone and with a neighbouring defect", "what_changes": "the neighbour", "about": "These values are gathered from the members' own records, and the series may have further members that aren't given here. A pair of members is compared in the methods that have both. The methods disagree on it if two put it in opposite orders, each by more than any stated margin, and it's otherwise too close to tell if one is within that margin. Signs are counted likewise. A percentage is null where the mean size is within the margin. Agreement between methods doesn't show that they're right.", "quantities": [{"quantity": "the level above the valence band, in eV", "methods_and_checks": ["DFT, in supercells of 120 to 224 sites, with the screened hybrid HSE06, r²SCAN with 1/ε∞ of exact exchange (DD-r²SCAN), the middle-range hybrid HISS and plain r²SCAN. Each has its own band edges and its own curves, along the line between the two charges' minima. A small v is a vacancy. HSE06's levels passed their lab check, missing 55 measured ones, mostly in Si, Ge and GaN, by 0.13 eV on average (10% of the gap), while HISS's and r²SCAN's failed it. HSE06's differences within a host missed by 0.14 eV, nearly their own mean size, its only three in oxides were about 0.4 eV too shallow, and no gate oxide or silicon nitride was checked."], "members": [{"member": "v_Ga–H_i", "note": "-1 is never the stable charge. Its own record has further notes.", "HSE06": 1.29, "DD-r²SCAN": 1.92, "HISS": 1.81, "r²SCAN": 0.71}, {"member": "v_In–H_i", "note": "It lies on site 2 of In's 2 kinds (6 O at a mean 2.19 Å in the crystal).", "HSE06": 1.27, "DD-r²SCAN": 1.95, "HISS": 1.85, "r²SCAN": 0.46}], "agreement": {"margin": 0.03, "all methods": {"on_each_member's_sign": {"agree": 2, "disagree": 0}, "on_each_pair's_order": {"agree": 0, "disagree": 1}}, "DD-r²SCAN against HSE06": {"on_each_member's_sign": {"agree": 2, "disagree": 0}, "on_each_pair's_order": {"agree": 0, "disagree": 0, "too_close_to_tell": 1}, "mean_difference": 0.655, "mean_absolute_difference_as_percent_of_the_mean_size": 51.2, "mean_absolute_difference_in_changes_between_members_as_percent_of_their_mean_size": null}, "HISS against HSE06": {"on_each_member's_sign": {"agree": 2, "disagree": 0}, "on_each_pair's_order": {"agree": 0, "disagree": 0, "too_close_to_tell": 1}, "mean_difference": 0.55, "mean_absolute_difference_as_percent_of_the_mean_size": 43.0, "mean_absolute_difference_in_changes_between_members_as_percent_of_their_mean_size": null}, "r²SCAN against HSE06": {"on_each_member's_sign": {"agree": 2, "disagree": 0}, "on_each_pair's_order": {"agree": 0, "disagree": 0, "too_close_to_tell": 1}, "mean_difference": -0.695, "mean_absolute_difference_as_percent_of_the_mean_size": 54.3, "mean_absolute_difference_in_changes_between_members_as_percent_of_their_mean_size": null}}}, {"quantity": "the mean of the two charges' relaxation energies, in eV", "methods_and_checks": ["DFT, in supercells of 120 to 224 sites, with the screened hybrid HSE06, r²SCAN with 1/ε∞ of exact exchange (DD-r²SCAN), the middle-range hybrid HISS and plain r²SCAN. Each has its own band edges and its own curves, along the line between the two charges' minima. A small v is a vacancy. These missed their lab check: 20 in HSE06, mostly in GaN, were too large by 0.17 eV on average (53% of their mean), as an offset and not a factor, though changes within a host were good to 28%."], "members": [{"member": "v_Ga–H_i", "note": "-1 is never the stable charge. Its own record has further notes.", "HSE06": 0.95, "DD-r²SCAN": 1.18, "HISS": 1.29, "r²SCAN": 0.44}, {"member": "v_In–H_i", "note": "It lies on site 2 of In's 2 kinds (6 O at a mean 2.19 Å in the crystal). HSE06's and r²SCAN's rest on an extended curve.", "HSE06": 1.12, "DD-r²SCAN": 1.23, "HISS": 1.32, "r²SCAN": 0.49}], "agreement": {"margin": 0.03, "all methods": {"on_each_member's_sign": {"agree": 2, "disagree": 0}, "on_each_pair's_order": {"agree": 0, "disagree": 0, "too_close_to_tell": 1}}, "DD-r²SCAN against HSE06": {"on_each_member's_sign": {"agree": 2, "disagree": 0}, "on_each_pair's_order": {"agree": 1, "disagree": 0}, "mean_absolute_difference_as_percent_of_the_mean_size": 16.4, "mean_absolute_difference_in_changes_between_members_as_percent_of_their_mean_size": 70.6}, "HISS against HSE06": {"on_each_member's_sign": {"agree": 2, "disagree": 0}, "on_each_pair's_order": {"agree": 0, "disagree": 0, "too_close_to_tell": 1}, "mean_difference": 0.27, "mean_absolute_difference_as_percent_of_the_mean_size": 26.1, "mean_absolute_difference_in_changes_between_members_as_percent_of_their_mean_size": 82.4}, "r²SCAN against HSE06": {"on_each_member's_sign": {"agree": 2, "disagree": 0}, "on_each_pair's_order": {"agree": 1, "disagree": 0}, "mean_difference": -0.57, "mean_absolute_difference_as_percent_of_the_mean_size": 55.1, "mean_absolute_difference_in_changes_between_members_as_percent_of_their_mean_size": 70.6}}}, {"quantity": "the classical barrier to capturing an electron, in eV, where the level is in the gap and the curves give one under 2.5", "methods_and_checks": ["DFT, in supercells of 120 to 224 sites, with the screened hybrid HSE06, r²SCAN with 1/ε∞ of exact exchange (DD-r²SCAN), the middle-range hybrid HISS and plain r²SCAN. Each has its own band edges and its own curves, along the line between the two charges' minima. A small v is a vacancy. These missed their lab check: half of 16 in HSE06 were 0.12 to 2.3 eV where the measured activation energy is under 0.09, so a high one doesn't show that the real capture is slow."], "members": [{"member": "v_Ga–H_i", "note": "-1 is never the stable charge. Its own record has further notes.", "HSE06": 0.06}, {"member": "v_In–H_i", "note": "It lies on site 2 of In's 2 kinds (6 O at a mean 2.19 Å in the crystal).", "HSE06": 0.06}]}, {"quantity": "the classical barrier to capturing a hole, in eV, where the level is in the gap and the curves give one under 2.5", "methods_and_checks": ["DFT, in supercells of 120 to 224 sites, with the screened hybrid HSE06, r²SCAN with 1/ε∞ of exact exchange (DD-r²SCAN), the middle-range hybrid HISS and plain r²SCAN. Each has its own band edges and its own curves, along the line between the two charges' minima. A small v is a vacancy. These missed their lab check: half of 16 in HSE06 were 0.12 to 2.3 eV where the measured activation energy is under 0.09, so a high one doesn't show that the real capture is slow."], "members": [{"member": "v_Ga–H_i", "note": "-1 is never the stable charge. Its own record has further notes. HSE06's, HISS's and r²SCAN's rest on an extended curve.", "HSE06": 0.09, "r²SCAN": 0.05}, {"member": "v_In–H_i", "note": "It lies on site 2 of In's 2 kinds (6 O at a mean 2.19 Å in the crystal). HSE06's, DD-r²SCAN's, HISS's and r²SCAN's rest on an extended curve.", "HSE06": 0.02, "HISS": 0.08, "r²SCAN": 0.0}]}]}